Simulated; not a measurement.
{"formula": "Nb12IrSn3", "space_group": "Pmmm", "property": "relaxed structure and formation energy", "method": {"name": "r²SCAN", "program": "dft", "known_error": "On alloys and other crystals with few anions or none in our tests, it missed measured formation enthalpies by 0.05 eV per atom and volumes by 1.5% on average. Its competing phases and elements may have used any of our builds. Put on one zero, their energies agreed within 0.13 meV per atom in nine of ten, but about one magnetic run in fifty ended in another state."}, "notes": ["A learned potential took the relaxation's first steps, and DFT finished it. No distortion of lower symmetry was looked for, except any that an order of spins or orbitals brings, so the crystal may be unstable against one.", "The values with spin–orbit coupling rest on a further run, with no atom moved. All the others leave it out.", "The hull is built from a list of measured and predicted phases of these elements, in the same method. Most of those were relaxed by a learned potential and then loosely by DFT, which in a few left the potential's cell as it was.", "In our tests the cohesive energies of 22 transition metals missed by 0.4 eV per atom on average, and a compound carries its elements' errors in proportion.", "The states at the Fermi level are averaged over about 0.1 eV.", "A label such as Nb1 counts that element's sites, in the structure's order.", "The formation energy is relative to bcc Nb, fcc Ir and grey Sn.", "Our list of phases has no other structure of this formula, so none was compared.", "r²SCAN puts grey tin, the reference for Sn, about 0.1 eV per atom too far below white tin, the metal (against the real difference in Mehl et al., arXiv:2010.07168). So a metal's formation energy can be about 0.1 eV too high for each Sn atom, as our fit to measured intermetallics also finds, with a wide scatter. That changes its energy above the hull only where elemental Sn is a competing phase."], "values": {"formation_energy_eV_per_atom": -0.282, "energy_above_hull_meV_per_atom": 10, "cohesive_energy_eV_per_atom": 6.16, "band_gap_eV": 0.0, "states_at_fermi_level_per_eV_per_atom": 0.84, "unenhanced_sommerfeld_coefficient_mJ_per_K2_per_mol_of_atoms": 1.97, "density_g_per_cm3": 9.48, "volume_Å3_per_atom": 18.21, "magnetic_order": "none", "formation_energy_with_spin_orbit_eV_per_atom": -0.286, "band_gap_with_spin_orbit_eV": 0.0, "states_at_fermi_level_with_spin_orbit_per_eV_per_atom": 0.84, "dimensions_of_bonding": 3, "is_polar": false, "nearest_neighbours_Å": {"Nb–Nb": 2.46, "Nb–Ir": 2.87, "Nb–Sn": 2.91}, "neighbours": {"Nb1 and Nb3": "10 Nb (2 at 2.46 to 2.70 and 8 at 3.16 to 3.22 Å), 2 Ir at 2.90 to 2.92 Å and 2 Sn at 2.97 to 2.98 Å", "Nb2 and Nb4": "10 Nb (2 at 2.55 to 2.76 and 8 at 3.22 to 3.32 Å) and 4 Sn at 2.91 to 2.97 Å", "Nb5": "10 Nb (2 at 2.57 to 2.67 and 8 at 3.16 to 3.32 Å), 1 Ir at 2.87 Å and 3 Sn (2 at 2.95 and 1 at 3.01 Å)", "Ir": "12 Nb (4 at 2.87, 4 at 2.90 and 4 at 2.92 Å) [distorted icosahedron]", "Sn1": "12 Nb (4 at 2.95, 4 at 2.97 and 4 at 3.01 Å) [icosahedron]", "Sn2": "12 Nb at 2.91 to 2.98 Å [icosahedron]"}, "lowest_mixture_of_other_formulas": [{"formula": "Nb3Sn", "space_group": "Pm-3n", "share_of_atoms": 0.75, "formation_energy_eV_per_atom": -0.226, "structure_is_from": "the Materials Project"}, {"formula": "Nb3Ir", "space_group": "Pm-3n", "share_of_atoms": 0.25, "formation_energy_eV_per_atom": -0.487, "structure_is_from": "the Materials Project"}], "energy_above_that_mixture_meV_per_atom": 10}, "structure": {"cell": {"a": 5.243, "b": 5.252, "c": 10.58}, "sites": [["Nb", "2m", 0, 0.2566, 0], ["Nb", "2n", 0, 0.2427, 0.5], ["Nb", "2s", 0.5, 0, 0.1161], ["Nb", "2s", 0.5, 0, 0.3698], ["Nb", "4x", 0.2545, 0.5, 0.2425], ["Ir", "1f", 0.5, 0.5, 0], ["Sn", "1h", 0.5, 0.5, 0.5], ["Sn", "2q", 0, 0, 0.2505]], "relaxed_in": "r²SCAN", "before_relaxation": {"source": "a calculated one from the Alexandria database", "space_group": "Pmmm", "cell": {"a": 5.277, "b": 5.281, "c": 10.611}, "sites": [["Nb", "2m", 0, 0.2565, 0], ["Nb", "2n", 0, 0.2457, 0.5], ["Nb", "2s", 0.5, 0, 0.1179], ["Nb", "2s", 0.5, 0, 0.3704], ["Nb", "4x", 0.2537, 0.5, 0.2422], ["Ir", "1f", 0.5, 0.5, 0], ["Sn", "1h", 0.5, 0.5, 0.5], ["Sn", "2q", 0, 0, 0.2516]]}}, "notes_on_the_results": {"notes": ["The relaxed crystal is itself among the listed phases, one from Alexandria.", "No lower state came from starting with parallel or opposed spins."]}, "run_times": {"relaxation_and_ground_state": ["The learned potential PET-MAD, first guess at the structure, which DFT may not use (16 atoms): 19 s on 4 vCPUs (AMD EPYC).", "r²SCAN single point, 11 runs (16 atoms): from 24 s (144 k-points, light settings) to 70 s (144 k-points, spin-polarised, light settings) on 4 vCPUs, summing to 7.2 min.", "r²SCAN single point, 2 runs (16 atoms): 3 s (294 k-points) and 3 s (144 k-points, spin-polarised, light settings) on one H100 GPU.", "r²SCAN single point, 2 runs (16 atoms, 144 k-points, spin-polarised, light settings): 15 to 41 s each on 16 vCPUs (AMD EPYC).", "r²SCAN relaxation (16 atoms, 144 k-points, 6 steps): 15 s on 16 vCPUs (AMD EPYC).", "r²SCAN single point with band energies (16 atoms, 168 k-points, bands at 162 k-points): 15 s on 16 vCPUs (AMD EPYC).", "r²SCAN single point with density of states (16 atoms, 64 k-points, 512-point k-mesh for the density of states): 13 s on 16 vCPUs (AMD EPYC).", "r²SCAN+SOC single point with density of states (16 atoms, 64 k-points, 512-point k-mesh for the density of states): 4 s on one H100 GPU.", "Together these used 56 vCPU-minutes and 11 s of an H100."]}}